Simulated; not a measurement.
{"property": "capture of carriers at a defect's level", "host": "α-Al₂O₃", "formula": "Al2O3", "space_group": "R-3c", "defect": "an interstitial Pt", "symbol": "Pt_i", "level": "(-1/-2)", "method": "Every value is calculated by DFT, and not measured, in our plane-wave PAW DFT code. Each is under its method's name: the screened hybrid HSE06; DD-r²SCAN, which is r²SCAN with a share of 1/ε∞ = 0.322 of unscreened exact exchange; the middle-range hybrid HISS; or plain r²SCAN, whose gap is too narrow. The cell has 190 sites, on r²SCAN's lattice, with one mean-value k-point and smooth cutoffs centred on 510 eV (HSE06 and HISS) and 570 eV (DD-r²SCAN and r²SCAN). Each charge's start came from a search of many sites, shapes and spins in r²SCAN and HSE06. HSE06 relaxed those starts. To find two states that a downhill path joins, one charge's structure is then given the other charge and relaxed. Each method relaxed both states at those spins, and followed each along the line through the minima, with closed shells kept unpolarised. Lower electronic states were searched for at both minima's structures, and not at the other points. The points take a looser SCF tolerance than the default, which moved a test's energy by under 0.2 meV. Where the carrier leaves its orbital on the defect, the difference of the two curves is extended as a straight line. Levels have Kumagai and Oba's correction (Phys. Rev. B 89, 195205), and count from that method's own band edges. The ions beyond the cell are added, as a second vibration that a point charge displaces, to the relaxation energies, Huang–Rhys factors, light, barriers and cross-sections. Cross-sections follow Alkauskas, Yan and Van de Walle (Phys. Rev. B 90, 075202), on each method's anharmonic curves. All take HSE06's electron–phonon coupling with the bands within 26 meV of the edge, uncorrected for the cell's charge, and a point charge's Sommerfeld factor at HSE06's harmonic mean mass. That analysis is by our own code. There is no spin–orbit coupling, dispersion term, vibrational entropy or narrowing of the gap by vibrations.", "lab_check": {"result": "This kind missed most of the marks that were set before it was compared with measurements. Only its levels passed. The figures are HSE06's, mostly for Si, Ge and GaN, and no gate oxide or silicon nitride was checked.", "levels": "Passed in HSE06 and DD-r²SCAN, and missed in the other two. 55 of 57 were found, and missed by 0.13 eV on average (10% of the gap), and by up to 0.67. DD-r²SCAN's missed by 0.13, HISS's by 0.18 and r²SCAN's by 0.28. Differences within a host missed by 0.14 eV, which is 90% of their mean size, though those over 0.2 eV had the right sign in 93% of pairs. The only three in oxides (Ga₂O₃ and ZnO) were all about 0.4 eV too shallow (34 to 71% of their depth). HSE06's gaps of GaN and AlN are 8% too narrow, and the other hybrids' 5 to 16% too wide. Oxides' gaps may be further off.", "relaxation_energies": "Missed. 20 were too large by 0.17 eV on average (53% of the measured mean), as an offset and not a factor, and the other hybrids' were larger still. In GaN about 0.07 eV of that comes from how the measured ones are defined. Changes within a host were good to 28%, and those over 0.1 eV had the right sign in 96% of pairs. Ten phonon energies were 37% too low, largely as they leave out the ions beyond the cell.", "light": "Missed. All 16 energies were too low, by 0.45 eV on average (17%; DD-r²SCAN's missed by 12% and HISS's by 11%) and by up to 1.3 in ZnO, though changes over 0.2 eV within a host all had the right sign. Ten widths in GaN were within 11% on average, but their order was unreliable.", "cross_sections": "Missed badly. 30 of 44 got a value. The 16 that release under three times their relaxation energy were off by a median factor of 10, and by up to 10⁵. The other 14 were off by a median factor of about 6,000, and by up to 10¹⁰ or more, nearly all too low, as were all 7 at attractive centres.", "barriers": "Missed. The cross-sections' own had a value for only 11, which missed by 0.02 eV on average, or as much as their size. Of the 16 classical barriers on the curves, 8 were under 0.1 eV, and the rest were 0.12 to 2.3 eV. So a high barrier or a small cross-section here doesn't show that the real capture is slow."}, "known_error": "A random sample, of 69 levels of 25 defects, was repeated in HSE06 in a cell about twice as large, at one k-point. In gaps over 2 eV the levels moved by 0.3% of the gap on average, the relaxation energies by 1.5% of their mean and the barriers by 5% of theirs. In narrower gaps those were 1.3%, 7% and 27%, the last mostly in a few cases. Cross-sections typically moved under twofold, but at worst by over 10⁵ (in Ge). By the later, fuller set of those repeats, about one in nine distances between the minima, and one in seven Huang–Rhys factors, moved by 10% or more. Searching 26 crossings in all coordinates changed their barriers by about 20% of their mean, and lowered 5 by over 0.1 eV. In a small cell, VASP's HSE06 repeated 172 sums of the two relaxation energies to 0.3% of their mean in the wider gaps, and to 0.5% in the narrower. In one more it ended in another electronic state, and was 55% higher. A barrier that rests on an extended curve is rough. Searching 47 defects again, with three times the random moves, found a state that was over 0.1 eV lower at 5 of their 154 stable charges (3%), all in oxides.", "definitions": "Q is the mass-weighted distance along the straight line from the higher charge's minimum (x = 0) to the lower's (x = 1). A charge's relaxation energy is its energy at the other's structure above its own minimum. Its phonon energy is from the cell's curvature along Q about that minimum, and its Huang–Rhys factor counts the phonons in its relaxation. A barrier on the curves is the least classical energy at which the two states meet, with the carrier at its band's edge. Tunnelling or a crossing off the line can make a real activation energy far lower, and a repulsive centre's field adds to it. Marcus's is (released − λ)²/4λ, for the mean relaxation energy λ, where the two are within twofold. A capture is inverted if it releases more than the final charge's relaxation energy. Light's energies are vertical ones, between the level and that band's edge. They're given where they lie in the gap and both charges keep the carrier on the defect, and don't show that it glows. A width is at half height, for a Gaussian. It takes one vibration along the line for all those in the cell, and so is narrower than they would give wherever soft and stiff ones both take part. A cross-section is for direct capture by many phonons alone, into one final structure, and is the coefficient over √(3kT/m), with the density-of-states mass. It leaves out capture through excited or hydrogen-like states, other vibrations, Auger capture and light, so a real one can be far larger. The carrier is taken to be in its band, though many oxides trap holes by themselves. A host's atom between the sites, with an empty site beside it, has sometimes just swung aside by about 1 Å, with its bonds whole. A small v is a vacancy.", "notes_with_values_in_HSE06_unless_they_name_another_method": ["Some of these results are doubtful; see the notes after them."], "band_gap_eV": {"HSE06": 8.11, "DD-r²SCAN": 10.15, "HISS": 9.45, "r²SCAN": 7.15}, "level_above_valence_band_eV": {"HSE06": 5.95, "DD-r²SCAN": 7.07, "HISS": 6.66, "r²SCAN": 5.14}, "distance_between_the_minima_u½Å": {"HSE06": 4.2, "DD-r²SCAN": 4.5, "HISS": 4.71, "r²SCAN": 3.79}, "longest_move_of_an_atom_Å": {"HSE06": 0.53, "DD-r²SCAN": 0.57, "HISS": 0.59, "r²SCAN": 0.47}, "part_of_each_relaxation_energy_from_ions_beyond_the_cell_eV": 0.39, "states": [{"charge": -1, "net_spin_μB": 1, "structure_in_HSE06": "One Pt lies between the sites, with 7 O at 2.15 to 2.78 Å and 4 Al at 2.29 to 2.31 Å. Of the host's other atoms, these have drawn apart: Al–O from 1.86 to 2.42 Å, O–Al from 1.97 to 2.72 Å and Al–O from 1.97 to 2.78 Å.", "relaxation_energy_eV": {"HSE06": 1.44, "DD-r²SCAN": 1.57, "HISS": 1.59, "r²SCAN": 1.35}, "phonon_energy_meV": {"HSE06": 26, "DD-r²SCAN": 26, "HISS": 26, "r²SCAN": 27}, "Huang_Rhys_factor": {"HSE06": 44.0, "DD-r²SCAN": 48.0, "HISS": 50.0, "r²SCAN": 39.0}}, {"charge": -2, "net_spin_μB": 0, "structure_in_HSE06": "One O lies between the sites, with 4 Al at 1.80 to 2.12 Å and 2 O at 2.12 to 2.24 Å. One Pt lies between the sites, with 5 Al at 2.24 to 2.78 Å and 7 O at 2.25 to 2.79 Å. A 4-fold site of O is empty, 1.33 Å from the O and 1.34 Å from the Pt. Those two atoms are 2.47 Å apart. Of the host's other atoms, these have drawn apart: O–Al from 1.97 to 2.86 Å and O–Al from 1.97 to 2.58 Å. Only an atom's twelve nearest neighbours are counted, and others may be as near as the last.", "relaxation_energy_eV": {"HSE06": 1.63, "DD-r²SCAN": 1.81, "HISS": 1.83, "r²SCAN": 1.55}, "phonon_energy_meV": {"HSE06": 43, "DD-r²SCAN": 44, "HISS": 44, "r²SCAN": 43}, "Huang_Rhys_factor": {"HSE06": 32.0, "DD-r²SCAN": 36.0, "HISS": 37.0, "r²SCAN": 30.0}}], "electron_capture": {"reaction": "Pt_i(-1) + e⁻ → Pt_i(-2)", "centre": "repulsive", "energy_released_eV": {"HSE06": 2.16, "DD-r²SCAN": 3.08, "HISS": 2.78, "r²SCAN": 2.01}, "barrier_on_the_curves_eV": {"HSE06": 0.09, "r²SCAN": 0.06}, "Marcus's_barrier_eV": {"HSE06": 0.06, "DD-r²SCAN": 0.29, "HISS": 0.17, "r²SCAN": 0.05}, "emitted_light_eV": {"HSE06": 0.53, "DD-r²SCAN": 1.27, "HISS": 0.95, "r²SCAN": 0.46}, "its_width_at_0_K_eV": {"DD-r²SCAN": 0.56, "HISS": 0.55}, "absorbed_light_that_frees_the_carrier_eV": {"HSE06": 3.6, "DD-r²SCAN": 4.64, "HISS": 4.37, "r²SCAN": 3.36}, "doubts_on_the_cross_section": "With the coupling at Pt_i(-1) instead, HSE06 gives 7.1e-18 cm².", "direct_multiphonon_cross_section_at_300_K_cm²": {"HSE06": 4.1e-16, "DD-r²SCAN": 5e-19, "HISS": 1.5e-17, "r²SCAN": 5.4e-16}, "its_range_among_the_hybrids_in_decades": 2.9, "in_HSE06": {"coupling_eV_per_u½Å": 0.11, "coupling_taken_at": "Pt_i(-2)", "Sommerfeld_factor_at_300_K": 0.011, "coefficient_at_300_K_cm³_per_s": 7.7e-09, "cross_section_cm²": {"150 K": 8.8e-17, "450 K": 9.1e-16}, "its_activation_energy_near_300_K_eV": 0.05}}, "hole_capture": {"reaction": "Pt_i(-2) + h⁺ → Pt_i(-1)", "centre": "attractive", "energy_released_eV": {"HSE06": 5.95, "DD-r²SCAN": 7.07, "HISS": 6.66, "r²SCAN": 5.14}, "barrier_on_the_curves_eV": {"HSE06": "over 2.5", "DD-r²SCAN": "over 2.5", "HISS": "over 2.5", "r²SCAN": "over 2.5"}, "Marcus's_barrier_eV": {"HSE06": "over 2.5", "DD-r²SCAN": "over 2.5", "HISS": "over 2.5", "r²SCAN": 2.34}, "emitted_light_eV": {"HSE06": 4.52, "DD-r²SCAN": 5.5, "HISS": 5.08, "r²SCAN": 3.79}, "its_width_at_0_K_eV": {"HSE06": 0.58, "DD-r²SCAN": 0.59, "HISS": 0.59, "r²SCAN": 0.58}, "absorbed_light_that_frees_the_carrier_eV": {"HSE06": 7.58, "DD-r²SCAN": 8.88, "HISS": 8.49, "r²SCAN": 6.69}, "doubts_on_the_cross_section": "In HSE06 the capture releases over three times its relaxation energy, where one vibration gives far too little, and other routes usually take over. An attractive centre often captures much faster through its hydrogen-like states.", "direct_multiphonon_cross_section_at_300_K_cm²": {"HSE06": "under 1e-24", "DD-r²SCAN": "under 1e-24", "HISS": "under 1e-24", "r²SCAN": "under 1e-24"}, "in_HSE06": {"coupling_eV_per_u½Å": 0.01, "coupling_taken_at": "Pt_i(-1)", "Sommerfeld_factor_at_300_K": 31.0}}, "agreement_between_methods": {"the_level_lies": {"in the gap's upper half": "HSE06, DD-r²SCAN, HISS and r²SCAN"}, "the_lower_barrier_on_the_curves_is": {"the electron's": "HSE06, DD-r²SCAN, HISS and r²SCAN"}, "the_electron's_capture_is": {"inverted": "HSE06, DD-r²SCAN, HISS and r²SCAN"}, "the_hole's_capture_is": {"inverted": "HSE06, DD-r²SCAN, HISS and r²SCAN"}, "range_of_λ_among_the_hybrids_as_percent_of_its_mean": 11}, "atoms_in_HSE06": {"orbital_that_takes_the_carrier": "By Löwdin's projections at x = 0.4 and one k-point, which can make like atoms differ, it has 26% on Pt1 (mostly s), 15% on O1 (mostly p), 11% on O3 (mostly p), 9% on O2 (mostly p), 6% on Al3 (mostly p) and 5% on Al2 (mostly p), and 2% on the half of the atoms that is furthest from the defect.", "bonds_and_near_distances_that_change_most_Å_from_-1_to_-2": ["Al5–O1 2.604 → 1.848", "O1–Pt1 2.147 → 2.471", "Al1–O2 2.422 → 2.110", "O4–Al2 2.316 → 2.577", "Al5–O6 2.016 → 2.253", "Al5–O7 2.016 → 2.204"], "columns": "atom | place at x = 0, in Å from the defect's middle | move to x = 1, in Å | moments at x = 0 and 1, in μB | Bader charges likewise", "nearest_atoms": ["Pt1 | 0.00 0.00 0.00 | -0.05 0.04 0.14 | 0.26 0.00 | -1.10 -1.62", "O1 | 0.42 1.07 1.82 | -0.19 0.27 0.41 | 0.14 0.00 | -1.55 -1.71", "O2 | 1.70 -0.90 -1.12 | -0.13 -0.03 -0.10 | 0.10 0.00 | -1.62 -1.68", "O3 | -1.49 0.78 -1.48 | 0.07 -0.05 -0.01 | 0.14 0.00 | -1.59 -1.62", "Al1 | -0.51 -0.77 -2.09 | 0.14 0.00 0.05 | 0.05 0.00 | 2.53 2.56", "Al2 | -0.38 2.19 0.56 | -0.02 -0.03 0.20 | 0.04 0.00 | 2.53 2.51", "Al3 | 2.17 0.73 -0.31 | -0.08 -0.01 -0.03 | 0.04 0.00 | 2.55 2.53", "Al4 | -0.39 -0.72 2.17 | -0.03 0.03 0.06 | 0.02 0.00 | 2.56 2.53", "O4 | 1.21 2.11 -1.12 | 0.04 -0.03 -0.10 | 0.02 0.00 | -1.71 -1.71", "O5 | 1.42 2.23 3.46 | 0.19 0.06 0.07 | 0.01 0.00 | -1.72 -1.72", "Al5 | -0.31 2.01 4.13 | 0.09 -0.07 -0.21 | 0.00 0.00 | 2.59 2.59", "O6 | -1.79 2.05 5.50 | -0.02 -0.01 0.01 | 0.00 0.00 | -1.72 -1.72", "O7 | 0.39 3.31 5.50 | 0.02 0.02 0.00 | 0.00 0.00 | -1.72 -1.72"]}, "curves_in_HSE06": {"columns": "x | Q in u½Å | the cell's energy in eV above its own minimum, of Pt_i(-1) | of Pt_i(-2). Brackets mark a point that the curve leaves out, as one charge's electrons are changing their state there or before it, and a dash one that wasn't obtained.", "points": ["-1.06 | -4.44 | 2.632 | 4.990", "-0.82 | -3.45 | 1.434 | 3.631", "-0.58 | -2.44 | 0.639 | 2.627", "-0.35 | -1.47 | 0.204 | 1.938", "0.00 | 0.00 | 0.000 | 1.232", "0.20 | 0.84 | 0.049 | 0.918", "0.40 | 1.68 | 0.176 | 0.626", "0.60 | 2.52 | 0.367 | 0.348", "0.80 | 3.36 | 0.634 | 0.111", "1.00 | 4.20 | 1.044 | 0.000", "1.24 | 5.21 | 1.964 | 0.294", "1.33 | 5.59 | 2.531 | 0.634", "1.46 | 6.12 | 3.666 | 1.462", "1.56 | 6.57 | 5.138 | 2.677"]}, "host_crystal": {"primitive_cell_Å": ["-4.7596 0.0000 0.0000", "2.3798 -4.1219 0.0000", "-2.3798 1.3740 4.3321"], "supercell_matrix": [[-2, -3, -1], [0, 2, -1], [3, 0, -1]], "nearest_image_Å": 12.7, "means_over_directions_in_r²SCAN": {"optical_permittivity": 3.1, "static_permittivity": 10.1, "mean_longitudinal_optical_phonon_meV": 108}, "masses_of_one_band_and_valley_in_HSE06": {"electron": {"density_of_states": 0.38, "harmonic_mean": 0.38}, "hole": {"density_of_states": 2.1, "harmonic_mean": 0.9}}}, "notes_on_the_results": {"notes_with_values_in_HSE06_unless_they_name_another_method": ["Pt_i(-1) is never the lowest charge (a negative U), by at least 0.67 eV: 0 and -2 are equal at 5.76 eV from the valence band's edge.", "This Pt_i(-2) lies 0.87 eV above the lowest that was found at that charge, and so is metastable. The level between the two charges' lowest states is at 5.08 eV from the valence band's edge."]}, "run_times": ["HSE06 relaxation and search for lower electronic states in our DFT code, 4 runs (191 atoms): 19 to 27 s each on one H100.", "HSE06 in our DFT code: both charges' relaxations, the points of both curves, and the searches for lower electronic states (191 atoms): 152 s on one H100.", "HSE06 relaxation of the perfect supercell, and band edges in the primitive cell, in our DFT code (190 atoms): 22 s on one H200.", "HSE06 electron–phonon couplings with the band edges in our DFT code (191 atoms): 116 s on one H100.", "DD-r²SCAN in our DFT code: both charges' relaxations, the points of both curves, and the searches for lower electronic states (191 atoms): 224 s on one H100.", "DD-r²SCAN relaxation of the perfect supercell, and band edges in the primitive cell, in our DFT code (190 atoms): 15 s on one H100.", "HISS in our DFT code: both charges' relaxations, the points of both curves, and the searches for lower electronic states (191 atoms): 208 s on one H100.", "HISS relaxation of the perfect supercell, and band edges in the primitive cell, in our DFT code (190 atoms): 28 s on one H200.", "r²SCAN in our DFT code: both charges' relaxations, the points of both curves, and the searches for lower electronic states (191 atoms): 679 s on 32 vCPUs (AMD EPYC 9755).", "r²SCAN relaxation of the perfect supercell, and band edges in the primitive cell, in our DFT code (190 atoms): 20 s on 32 vCPUs (Intel Xeon)."]}